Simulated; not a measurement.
{"formula": "Hf2ZrInN", "space_group": "P4/mmm", "property": "orbital make-up of the electronic states", "method": {"name": "r²SCAN, with Löwdin's projections of the states", "program": "our DFT code", "known_error": "In our tests on 61 crystals, our DFT code and VASP agreed within 0.05 eV on a centre and 1 point on a share nine times in ten, but another choice of orbitals often changes a share by 10 to 60% of itself, and typically moves a centre by 0.1 eV, or by 0.3 for an early metal's d and 0.7 for a metal's p."}, "notes": ["Our DFT code projects the states on free atoms' orbitals, made orthogonal by Löwdin's method, and our own script averages over energy, so counts and shares are approximate.", "A shell's centre is the mean energy of the middle 80% of its filled states, over all its element's atoms, and its marks are the means around their 10% and 90% points. Its count includes its share of the bonds, so a formally empty shell has one too.", "What a shell has below the lowest energy that is counted, as in the 2s bands of N, O and F, is left out, so its count can be short.", "Energies are from the Fermi level, and states are counted down to −12 eV, or −17 for In 5s. A shell may have gaps between its marks, so its centre is a mean and needn't be a level. Weight in a distant band can pull a mark far out, and the centre too.", "Densities of states are of both spins, and are converged to about 5%, except beside narrow peaks and in dips. Those at the Fermi level are averaged over about 0.1 eV, so beside a steep edge they take in its tail.", "The rest of the states lies in shells that aren't named, such as most elements' outer s, or in no orbital, as between the atoms. Most metals' empty p shells aren't projected on, so their neighbours' counts and shares take in part of that weight.", "These states are calculated without spin–orbit coupling, which would split Hf 5d and In 5p."], "values": {"filled_shells": {"Hf 5d": {"electrons_per_atom": 2.8, "centre_eV": -2.64, "lower_mark_eV": -6.4, "upper_mark_eV": -0.4}, "Zr 4d": {"electrons_per_atom": 3.0, "centre_eV": -2.14, "lower_mark_eV": -5.9, "upper_mark_eV": -0.3}, "In 5s": {"electrons_per_atom": 1.1, "centre_eV": -6.82, "lower_mark_eV": -7.8, "upper_mark_eV": -4.9}, "In 5p": {"electrons_per_atom": 2.4, "centre_eV": -2.85, "lower_mark_eV": -5.0, "upper_mark_eV": -1.9}, "N 2p": {"electrons_per_atom": 4.0, "centre_eV": -5.46, "lower_mark_eV": -7.1, "upper_mark_eV": -3.9}}, "states_at_the_fermi_level_per_eV_per_atom": 0.42, "mean_states_per_eV_per_atom_in_ranges_from_the_fermi_level": {"−1.5 to 0 eV": 0.48, "−0.3 to 0 eV": 0.49, "0 to 0.3 eV": 0.6, "0 to 1.5 eV": 0.77}, "shares_at_the_fermi_level_percent": {"Hf 5d": 58, "Zr 4d": 24, "In 5p": 6, "N 2p": 3, "In 5s": 1, "the rest": 9}, "states_at_the_fermi_level_per_eV_per_atom_of_its_element": {"Hf 5d": 0.61, "Zr 4d": 0.51, "In 5s": 0.015, "In 5p": 0.13, "N 2p": 0.058}}, "structure": {"cell": {"a": 4.356, "c": 4.734}, "sites": [["Hf", "2e", 0, 0.5, 0.5], ["Zr", "1a", 0, 0, 0], ["In", "1c", 0.5, 0.5, 0], ["N", "1b", 0, 0, 0.5]], "relaxed_in": "r²SCAN", "starting_structure": "a calculated one from the Alexandria database"}, "ground_state": {"method": "r²SCAN", "program": "our DFT code", "energy_above_hull_meV_per_atom": 112, "magnetic_order": "none"}, "notes_on_the_results": {"notes": ["Within 1.5 eV of the Fermi level the density of states, per eV and atom and averaged over about 0.1 eV, is highest (1.13) at +0.90 eV. It stays above half of that from +0.12 to +1.28 eV. Within 1.5 eV of the Fermi level it is lowest (0.28) at the lower end of that range."]}, "run_times": {"this_property": ["Our DFT code, r²SCAN single point with density of states (5 atoms, 8×8×8 k-mesh, 3,150-point k-mesh for the density of states): 29 s on 4 vCPUs (AMD EPYC)."]}}